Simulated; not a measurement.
{"formula": "GeO2", "space_group": "P3_121", "property": "relaxed structure and ground state", "method": {"name": "revPBE", "program": "dft", "in_general": "The crystal is relaxed with density functional theory in a plane-wave PAW code, using revPBE, a GGA functional, with spin. DFT starts from a learned potential's guess (PET-MAD or PET-OMat) where that lies near the starting structure, and from the starting structure too where the guess goes far. A few collinear magnetic orders are tried wherever a moment survives, and the relaxation keeps the starting symmetry unless such an order lowers it. All this is at 0 K, for perfectly ordered crystals, without zero-point energy, spin–orbit coupling, a Hubbard U or long-range dispersion forces."}, "values": {"volume_Å3_per_atom": 15.0, "density_g_per_cm3": 3.86, "formation_energy_eV_per_atom": -1.466, "band_gap_eV": 3.19, "least_direct_gap_eV": 3.28, "magnetic_order": "none"}, "structure": {"cell": {"a": 5.173, "c": 5.823}, "sites": [["Ge", "3a", 0.46, 0, "1/3"], ["O", "6c", 0.1082, 0.7085, 0.4289]], "relaxed_in": "revPBE", "starting_structure": "a measured one from the Crystallography Open Database", "before_relaxation": {"space_group": "P3_121", "cell": {"a": 4.989, "c": 5.653}, "sites": [["Ge", "3a", 0.4512, 0, "1/3"], ["O", "6c", 0.0952, 0.6978, 0.4238]]}}, "measured": ["Measured at 298 K: a = 4.989 Å and c = 5.653 Å (Lignie et al., Journal of Applied Crystallography, 2012; COD 2300365). The relaxed volume is 10.8% larger. In the measured cell, the relaxed fractional coordinates put every atom within 0.07 Å of its measured place."], "notes_on_the_results": {"notes": ["Relaxed GeO₂: space group P3_121, 9 atoms in the primitive cell, 15.00 Å³ per atom, 3.86 g/cm³", "Neighbours: Ge has 4 O at 1.78 Å [GeO₄ tetrahedron, angles 106 to 113°]. O has 2 Ge at 1.78 Å (133° apart). The shortest Ge–Ge distance is 3.25 Å.", "Formation energy: −1.466 eV per atom, from Ge (space group Fd-3m) and O₂ molecules.", "Magnetism: no moments survive from a start with parallel spins.", "Band gap (revPBE): 3.19 eV, indirect, from K to Γ. The least direct gap is 3.28 eV, at Γ."]}, "run_times": {"this_calculation": ["revPBE single point, 2 runs (9 atoms): 5 s (100 k-points, spin-polarised) and 5 s (7×7×7 k-mesh) on 4 vCPUs (AMD EPYC).", "revPBE relaxation (9 atoms, 100 k-points, 7 steps): 7 s on 4 vCPUs (AMD EPYC).", "revPBE single point with band energies, 2 runs (9 atoms, 100 k-points): 5 s (bands at 16 k-points) and 8 s (bands at 79 k-points) on 4 vCPUs (AMD EPYC).", "Together these used 2.0 vCPU-minutes."]}}